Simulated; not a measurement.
{"formula": "Tl2AgCuBr5", "space_group": "Cmc2_1", "property": "orbital make-up of the electronic states", "method": {"name": "r²SCAN+U+rVV10 (U = 3 eV on Cu), with Löwdin's projections of the states", "program": "our DFT code", "known_error": "In our tests on eleven compounds of Cr to Ni, VASP's U, which acts on other orbitals than our DFT code's, gave the d states 1 to 9 points more of the valence edge, in one made the lowest empty state another band's, and moved the d states' centre up by up to 0.4 eV and the anion's p down by up to 0.6 in the five where those were compared, while another choice of orbitals often changes a share by 10 to 60% of itself."}, "notes": ["Our DFT code projects the states on free atoms' orbitals, made orthogonal by Löwdin's method, and our own script averages over energy, so counts and shares are approximate.", "A shell's centre is the mean energy of the middle 80% of its filled states, over all its element's atoms, and its marks are the means around their 10% and 90% points. Its count includes its share of the bonds, so a formally empty shell has one too.", "Energies are from the Fermi level, and states are counted down to −12 eV, or −17 for Tl 6s, Tl 6p and Br 4p. A shell may have gaps between its marks, so its centre is a mean and needn't be a level. Weight in a distant band can pull a mark far out, and the centre too.", "The U lowers the filled states of the shell that it acts on and raises the empty ones, so these figures depend on its size.", "Densities of states are of both spins, and are converged to about 5%, except beside narrow peaks and in dips. Those at the Fermi level are averaged over about 0.1 eV, so beside a steep edge they take in its tail.", "The rest of the states lies in shells that aren't named, such as most elements' outer s, or in no orbital, as between the atoms. Most metals' empty p shells aren't projected on, so their neighbours' counts and shares take in part of that weight.", "These states are calculated without spin–orbit coupling, which would split Br 4p and Tl 6p.", "The remaining notes are on the crystal's structure and ground state.", "r²SCAN+U+rVV10 can choose the wrong magnetic order, or give one to a crystal that really has none."], "caution": "The crystal's structure or ground state is in some doubt; see the notes after the results.", "values": {"filled_shells": {"Tl 6s": {"electrons_per_atom": 1.9, "centre_eV": -3.84, "lower_mark_eV": -5.5, "upper_mark_eV": -0.5}, "Tl 6p": {"electrons_per_atom": 0.9, "centre_eV": null, "lower_mark_eV": null, "upper_mark_eV": -1.1}, "Ag 4d": {"electrons_per_atom": 9.8, "centre_eV": -2.58, "lower_mark_eV": -3.7, "upper_mark_eV": -0.8}, "Cu 3d": {"electrons_per_atom": 9.7, "centre_eV": -2.05, "lower_mark_eV": -3.5, "upper_mark_eV": -0.6}, "Br 4p": {"electrons_per_atom": 5.4, "centre_eV": -2.35, "lower_mark_eV": -4.3, "upper_mark_eV": -0.5}}, "states_at_the_fermi_level_per_eV_per_atom": 0.54, "mean_states_per_eV_per_atom_in_ranges_from_the_fermi_level": {"−1.5 to 0 eV": 1.08, "−0.3 to 0 eV": 0.81, "0 to 0.3 eV": 0.36, "0 to 1.5 eV": 0.075}, "shares_at_the_fermi_level_percent": {"Br 4p": 57, "Tl 6s": 15, "Ag 4d": 14, "Cu 3d": 10, "Tl 6p": 2, "the rest": 1}, "states_at_the_fermi_level_per_eV_per_atom_of_its_element": {"Tl 6s": 0.37, "Tl 6p": 0.039, "Ag 4d": 0.67, "Cu 3d": 0.5, "Br 4p": 0.55}}, "structure": {"cell": {"a": 4.027, "b": 18.831, "c": 13.098}, "sites": [["Tl", "4a", 0, 0.1327, 0], ["Tl", "4a", 0, 0.1159, 0.3699], ["Ag", "4a", 0, 0.2056, 0.702], ["Cu", "4a", 0, 0.4428, 0.1218], ["Br", "4a", 0, 0.0409, 0.7204], ["Br", "4a", 0, 0.2935, 0.3454], ["Br", "4a", 0, 0.3154, 0.0575], ["Br", "4a", 0, 0.3549, 0.6864], ["Br", "4a", 0, 0.5052, 0.9602]], "relaxed_in": "r²SCAN+U+rVV10 (U = 3 eV on Cu)", "starting_structure": "a calculated one from the Alexandria database"}, "ground_state": {"method": "r²SCAN+U+rVV10", "program": "our DFT code", "energy_above_hull_meV_per_atom": 26, "magnetic_order": "ferromagnetic", "kind_of_order_is_decided_in_this_method": false}, "notes_on_the_results": {"notes": ["Part of Tl 6p lies far down, among the s bands, which pull its lower mark down to −14.7 eV, and can pull its centre too, which comes out at −5.01 eV, so neither is given as a value.", "Within 1.5 eV of the Fermi level the density of states, per eV and atom and averaged over about 0.1 eV, is highest (1.48) at −0.50 eV. Within 1.5 eV of the Fermi level it is lowest (0.000) at the upper end of that range.", "The remaining notes are on the crystal's structure and ground state.", "The crystal's relaxation moved far from the starting structure.", "The magnetic order is undecided, since the lowest states are too close to rank with confidence.", "The crystal comes out as a metal with its U, which suits insulators: a U favours moments, and an order of charges or orbitals that would open a gap can be missed."]}, "run_times": {"this_property": ["Our DFT code, r²SCAN+U+rVV10 single point with density of states (18 atoms, 243 k-points, 1,445-point k-mesh for the density of states, spin-polarised): 16 min on 16 vCPUs (Intel Xeon)."]}}